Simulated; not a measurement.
{"formula": "Zr2Co2Zn3", "space_group": "C2/m", "property": "Bader charges", "method": {"name": "r²SCAN, with Bader's analysis of the density", "program": "our DFT code", "known_error": "In our tests on over 100 crystals, our DFT code's and VASP's mean charges of an element differed by 0.01 e in the median, and by about 0.3 e at most, in perchlorates, where our DFT code's match a calculation with all the electrons."}, "notes": ["Sites are numbered by element in the order of the structure's list, and are given only where an element's atoms differ by 0.05 e or more.", "A Bader charge is not an oxidation state: in a salt it's usually smaller, and in an alloy it also counts how the atoms share the space.", "Our own script averages the atoms' charges, and gives any maximum of the density on a bond between two like atoms of a non-metal or metalloid to those atoms.", "Electrons between the atoms, as in an electride, count as an atom's unless the density has a maximum there.", "The remaining notes are on the crystal's structure and ground state.", "r²SCAN puts the magnetic metals Cr, Fe and Co too low in energy beside many of their compounds, so one that has been made can seem unstable, most of all where that element is among its competing phases.", "r²SCAN can give a metal moments that are too large, or that the real one lacks, and can choose the wrong order."], "values": {"mean_charges_e": {"Zr": 1.45, "Co": -0.98, "Zn": -0.32}, "charges_of_unlike_sites_e": {"Zn1": -0.42, "Zn2": -0.26}, "mean_basin_volumes_Å3": {"Zr": 14.8, "Co": 15.9, "Zn": 15.5}}, "structure": {"cell": {"a": 9.116, "b": 4.08, "c": 5.99, "beta": 104.28}, "sites": [["Zr", "4i", 0.377, 0, 0.6471], ["Co", "4i", 0.0932, 0, 0.6577], ["Zn", "2a", 0, 0, 0], ["Zn", "4i", 0.2939, 0, 0.123]], "relaxed_in": "r²SCAN", "starting_structure": "a calculated one from the Alexandria database"}, "ground_state": {"method": "r²SCAN", "program": "our DFT code", "energy_above_hull_meV_per_atom": 85, "magnetic_order": "antiferromagnetic"}, "run_times": {"this_property": ["Our DFT code, r²SCAN single point with Bader charges (14 atoms, 486 k-points, spin-polarised): 83 s on 16 vCPUs (AMD EPYC)."]}}